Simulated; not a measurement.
{"formula": "SrRh4Sn6", "space_group": "I-42m", "property": "Bader charges", "method": {"name": "r²SCAN, with Bader's analysis of the density", "program": "our DFT code", "known_error": "In our tests on over 100 crystals, our DFT code's and VASP's mean charges of an element differed by 0.01 e in the median, and by about 0.3 e at most, in perchlorates, where our DFT code's match a calculation with all the electrons."}, "notes": ["A Bader charge is not an oxidation state: in a salt it's usually smaller, and in an alloy it also counts how the atoms share the space.", "Our own script averages the atoms' charges, and gives any maximum of the density on a bond between two like atoms of a non-metal or metalloid to those atoms.", "Electrons between the atoms, as in an electride, count as an atom's unless the density has a maximum there.", "The values leave out spin–orbit coupling."], "structure": {"cell": {"a": 7.005, "c": 9.675}, "sites": [["Sr", "2a", 0, 0, 0], ["Rh", "8i", 0.1766, 0.1766, 0.4181], ["Sn", "4c", 0, 0.5, 0], ["Sn", "8i", 0.1726, 0.1726, 0.6993]], "relaxed_in": "r²SCAN", "starting_structure": "a calculated one from the Open Quantum Materials Database"}, "values": {"mean_charges_e": {"Sr": 1.37, "Rh": -0.87, "Sn": 0.35}, "mean_basin_volumes_Å3": {"Sr": 18.3, "Rh": 20.3, "Sn": 23.0}}, "ground_state": {"method": "r²SCAN", "program": "our DFT code", "energy_above_hull_meV_per_atom": 0, "magnetic_order": "none"}, "run_times": {"this_property": ["Our DFT code, r²SCAN single point with Bader charges (11 atoms, 7×7×7 k-mesh): 44 s on 4 vCPUs (AMD EPYC)."]}}